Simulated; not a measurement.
{"material": "amorphous SiO₂/largely crystalline HfO₂ with an oxide layer of 50% Ta and 50% W, at 3.6×10¹⁴ cations/cm²", "family": "thinner and thicker dipole layers between amorphous silica and largely crystalline hafnia", "design": {"dopant": "W", "codopant": "Ta", "share": 50, "cations": 4}, "added_cations_1e14_per_cm2": {"Ta": 1.81, "W": 1.81}, "method": "Learned potentials made this structure. NEP89 quenched the two films, and PET-MAD relaxed them, and then, with every mass set to 25 u, melted the middle of the stack at 5000 K, held it at 3200 K for 4.5 ps, cooled it to 1400 K in 9 ps and then to 100 K, and relaxed it. r²SCAN at 500 eV (PAW, Γ point, dipole correction) then relaxed it for up to 12 steps, towards 0.12 eV/Å. Atoms tagged 0 stayed where the potentials put them, and those tagged 2 moved as one body. The undoped stacks' and crystalline oxides' values were calculated beforehand in the DFT code, with the same PAW files. A threshold shift is the vacuum step of a blank, which is the same stack with a layer of HfO₂, less this stack's. The blank's layer has as many cations as this one. What HSE06 adds to the blank is taken from a blank with eight. No cell was tested for whether bonds still join the silica to the hafnia.", "check_against_measurements": "At this dose the method failed its check. With La, Al and Y, mean shifts from the blank were 0.165 V off, where predicting no shift gives 0.166, though the three came out in the measured order. From the stack with no layer, which wasn't the check's zero, they were 0.05 V off. The measured values were interpolated or scaled from other doses, and the other elements and quantities are unchecked at this one. Measured with Ta alone, in other stacks: about +0.1 V from a cap of unknown dose (Sato et al., VLSI Symposium 2008). No measured shift was compared for W.", "limits": "There is no silicon channel, gate metal or fixed charge, and the layer was put at the interface by hand. The potentials have no explicit long-range electrostatics. PET-MAD's energies favour large dipoles more than r²SCAN's do, so it probably exaggerates differences between layers. The slab's free faces can set its gap. The melt's height is fixed by an assumed volume for each oxide, which the added thickness mostly repeats.", "note": "This is one small glass. Its step scatters from glass to glass by 0.6 to 1.2 V, depending on the layer, so only the mean of many is a prediction. A state's shares are as the DFT code divides it among the atoms, and another division would give other shares.", "zero_of_the_shifts": "The blank only adds HfO₂ to HfO₂, which should shift nothing, yet its vacuum step lies 0.21 ± 0.05 V from that of the stack with no layer, for an unknown cause. So the zero of these shifts is unsure by about that much, and those from the blank were mostly more negative than the measured ones. This layer's mean shift is negative from the blank and positive from the stack with no layer, so the calculation doesn't show which way it moves a threshold.", "threshold_shift_of_all_cells_V": {"mean": -0.165, "standard_error": 0.078, "cells": 126, "mean_from_the_stack_with_no_layer": 0.047}, "r2SCAN": {"vacuum_step_hafnia_less_silica_eV": -1.378, "slab_gap_eV": 3.056, "highest_filled_state_shares": {"Si": 0.0, "O": 0.94, "Hf": 0.06, "Ta": 0.0, "W": 0.0}, "lowest_empty_state_shares": {"Si": 0.0, "O": 0.38, "Hf": 0.07, "Ta": 0.0, "W": 0.55}, "threshold_shift_V": -0.786, "largest_force_left_eV_per_angstrom": 0.118, "dopants": {"Ta": {"effective_coordination_number": 5.45, "oxygen_bond_angstrom": 1.997, "share_of_its_oxygens_on_Si": 0.0, "share_of_its_oxygens_on_Hf": 0.91}, "W": {"effective_coordination_number": 4.92, "oxygen_bond_angstrom": 1.892, "share_of_its_oxygens_on_Si": 0.09, "share_of_its_oxygens_on_Hf": 0.82}}, "Si_O_Si_bridges": 46, "oxygens_on_one_Si": 4, "O_O_bonds": 0}, "structure_from_the_learned_potentials": {"cell_angstrom": [10.5, 10.5, 28.0], "elements": "Si Si O O Si O Si O O O O O Si O O O Si O O O O Si O O Si O O O O O Si O O O O O O Si O O Si O O O Si O O O O O O Si O Si O O O Si O Si Si O Si Si Si Si Si O Si O Si O O O O Hf O Hf O O Hf O O Hf Hf Hf O Hf Hf O Hf O O O O O O O O Hf Hf O O O Hf Hf O Hf O O O O O Hf O O Hf Hf O O O Hf O O O O O Hf O O O Hf Hf O O O O Hf Hf Hf O O O O O O Ta O Ta O W O O W O O O O O", "tags": "111011001010100101001111001110011000111011100111001000000111101000000110222122221111121121111222212122212212221121122211112111211122212211212121111111111111111", "positions_angstrom": [[10.082, 7.582, 11.212], [10.097, 4.776, 10.992], [9.557, 7.706, 9.706], [8.092, 8.083, 7.522], [0.215, 2.883, 8.83], [8.754, 7.599, 12.154], [3.524, 4.917, 7.548], [3.116, 3.634, 6.603], [5.785, 9.568, 9.696], [4.098, 6.416, 5.056], [3.989, 3.084, 11.085], [0.769, 2.7, 5.627], [0.517, 9.912, 12.781], [2.774, 8.664, 6.026], [2.64, 6.227, 7.189], [7.634, 1.438, 9.506], [5.498, 5.743, 5.688], [0.243, 4.347, 9.554], [1.29, 6.825, 5.1], [4.812, 10.078, 5.62], [3.932, 8.167, 9.966], [4.431, 4.556, 10.52], [0.305, 6.158, 11.456], [3.66, 0.428, 10.518], [6.309, 0.128, 5.814], [5.06, 5.32, 7.195], [6.909, 9.503, 16.969], [6.578, 6.963, 10.078], [3.526, 4.751, 9.171], [6.863, 2.955, 7.257], [2.055, 2.389, 6.583], [5.15, 1.959, 9.021], [1.825, 9.609, 13.643], [10.346, 6.828, 7.441], [1.585, 2.335, 8.141], [8.13, 5.674, 8.535], [0.541, 0.965, 12.352], [7.44, 0.99, 11.068], [5.942, 1.387, 11.514], [6.619, 6.899, 5.632], [10.104, 2.036, 11.603], [10.334, 1.841, 10.003], [5.535, 8.205, 12.07], [3.594, 10.123, 8.055], [2.75, 7.057, 5.795], [8.468, 5.016, 10.939], [6.03, 4.473, 10.064], [7.79, 9.944, 11.469], [6.418, 1.572, 5.055], [9.166, 7.465, 5.2], [8.534, 1.816, 11.949], [3.431, 10.082, 6.449], [10.021, 4.987, 5.69], [7.791, 7.989, 5.915], [2.642, 0.963, 6.085], [6.151, 4.342, 5.081], [6.517, 0.387, 7.399], [5.543, 8.125, 10.469], [0.514, 8.86, 11.537], [4.134, 9.741, 9.498], [4.662, 1.718, 10.567], [9.66, 3.036, 7.61], [7.276, 5.491, 9.918], [9.029, 7.041, 8.361], [10.364, 6.546, 5.83], [6.956, 3.012, 5.624], [6.589, 1.735, 8.285], [8.534, 3.008, 5.228], [9.867, 3.431, 6.035], [10.443, 3.567, 12.015], [8.183, 8.999, 12.72], [7.341, 9.453, 5.362], [5.965, 7.44, 22.939], [8.357, 9.189, 20.932], [3.157, 0.439, 22.886], [8.039, 2.324, 15.638], [5.636, 2.19, 21.128], [9.774, 0.436, 21.417], [5.964, 0.44, 22.939], [3.107, 9.19, 20.93], [7.878, 5.78, 15.388], [7.243, 8.824, 13.979], [6.793, 1.916, 17.267], [0.162, 0.749, 17.376], [7.973, 2.004, 18.949], [7.108, 9.189, 22.516], [9.607, 9.285, 17.317], [5.459, 0.418, 16.494], [4.523, 7.44, 21.412], [3.91, 9.382, 16.967], [2.954, 2.112, 18.79], [9.547, 9.644, 13.506], [1.575, 10.397, 16.12], [5.636, 5.689, 21.127], [3.107, 2.19, 20.93], [0.715, 0.436, 22.942], [3.107, 5.693, 20.93], [4.272, 3.899, 19.267], [8.405, 3.94, 22.891], [8.032, 5.846, 18.815], [1.86, 5.686, 22.517], [5.964, 3.94, 22.941], [0.385, 9.188, 21.129], [1.405, 5.721, 17.586], [7.11, 5.689, 22.518], [1.86, 2.187, 22.517], [9.488, 7.354, 19.138], [7.109, 2.188, 22.518], [0.715, 3.937, 22.945], [3.155, 3.939, 22.885], [8.96, 7.493, 15.727], [8.654, 4.048, 14.879], [8.356, 2.19, 20.933], [4.858, 6.834, 13.255], [9.532, 5.544, 17.231], [3.156, 7.44, 22.888], [9.772, 7.437, 21.418], [4.524, 3.94, 21.413], [1.753, 0.456, 18.698], [4.356, 2.271, 17.232], [1.723, 3.923, 19.235], [3.105, 5.589, 18.797], [0.384, 5.687, 21.13], [4.197, 0.484, 19.286], [1.308, 2.548, 17.24], [6.948, 7.472, 19.007], [0.384, 2.188, 21.132], [3.039, 9.256, 18.817], [9.523, 4.032, 19.347], [3.935, 7.385, 19.242], [0.716, 7.437, 22.942], [1.861, 9.186, 22.516], [9.772, 3.937, 21.418], [1.395, 8.211, 18.412], [8.406, 7.44, 22.892], [8.406, 0.438, 22.89], [7.03, 0.32, 19.277], [7.988, 9.13, 18.826], [4.524, 0.441, 21.414], [8.329, 9.53, 15.529], [5.635, 9.19, 21.126], [9.58, 0.654, 19.165], [8.356, 5.691, 20.932], [4.282, 5.119, 17.142], [4.089, 0.133, 14.891], [6.115, 3.602, 15.669], [0.31, 4.071, 17.929], [6.856, 3.889, 18.815], [0.166, 7.43, 17.19], [1.296, 7.889, 15.831], [2.82, 9.391, 15.241], [6.388, 6.089, 14.134], [3.682, 7.848, 14.523], [5.579, 3.865, 17.35], [4.284, 5.623, 11.734], [9.303, 2.6, 17.338], [6.852, 0.746, 15.051], [9.398, 0.785, 15.639], [6.876, 5.538, 17.073]]}, "structure_after_r2SCAN": {"cell_angstrom": [10.5, 10.5, 28.0], "elements": "Si Si O O Si O Si O O O O O Si O O O Si O O O O Si O O Si O O O O O Si O O O O O O Si O O Si O O O Si O O O O O O Si O Si O O O Si O Si Si O Si Si Si Si Si O Si O Si O O O O Hf O Hf O O Hf O O Hf Hf Hf O Hf Hf O Hf O O O O O O O O Hf Hf O O O Hf Hf O Hf O O O O O Hf O O Hf Hf O O O Hf O O O O O Hf O O O Hf Hf O O O O Hf Hf Hf O O O O O O Ta O Ta O W O O W O O O O O", "tags": "111011001010100101001111001110011000111011100111001000000111101000000110222122221111121121111222212122212212221121122211112111211122212211212121111111111111111", "positions_angstrom": [[10.044, 7.594, 11.234], [10.089, 4.788, 10.99], [9.529, 7.704, 9.721], [8.092, 8.083, 7.522], [0.216, 2.888, 8.829], [8.725, 7.624, 12.183], [3.524, 4.917, 7.548], [3.116, 3.634, 6.603], [5.772, 9.564, 9.718], [4.098, 6.416, 5.056], [3.984, 3.089, 11.084], [0.769, 2.7, 5.627], [0.475, 9.931, 12.81], [2.774, 8.664, 6.026], [2.64, 6.227, 7.189], [7.633, 1.443, 9.504], [5.498, 5.743, 5.688], [0.238, 4.355, 9.554], [1.29, 6.825, 5.1], [4.812, 10.078, 5.62], [3.914, 8.171, 9.978], [4.418, 4.563, 10.524], [0.281, 6.173, 11.469], [3.654, 0.437, 10.512], [6.309, 0.128, 5.814], [5.06, 5.32, 7.195], [6.826, 9.525, 17.045], [6.57, 6.975, 10.084], [3.518, 4.755, 9.168], [6.863, 2.955, 7.257], [2.055, 2.389, 6.583], [5.153, 1.964, 9.018], [1.759, 9.632, 13.708], [10.346, 6.828, 7.441], [1.585, 2.335, 8.141], [8.13, 5.674, 8.535], [0.517, 0.976, 12.361], [7.436, 1.005, 11.066], [5.937, 1.396, 11.508], [6.619, 6.899, 5.632], [10.094, 2.049, 11.598], [10.331, 1.849, 10.003], [5.509, 8.197, 12.092], [3.594, 10.123, 8.055], [2.75, 7.057, 5.795], [8.461, 5.027, 10.938], [6.017, 4.49, 10.068], [7.784, 9.963, 11.481], [6.418, 1.572, 5.055], [9.166, 7.465, 5.2], [8.525, 1.84, 11.943], [3.431, 10.082, 6.449], [10.021, 4.987, 5.69], [7.791, 7.989, 5.915], [2.642, 0.963, 6.085], [6.151, 4.342, 5.081], [6.517, 0.387, 7.399], [5.521, 8.121, 10.488], [0.478, 8.871, 11.572], [4.126, 9.741, 9.504], [4.656, 1.726, 10.562], [9.66, 3.036, 7.61], [7.264, 5.503, 9.917], [9.029, 7.041, 8.361], [10.364, 6.546, 5.83], [6.956, 3.012, 5.624], [6.589, 1.735, 8.285], [8.534, 3.008, 5.228], [9.867, 3.431, 6.035], [10.441, 3.578, 12.012], [8.161, 9.029, 12.746], [7.341, 9.453, 5.362], [5.849, 7.474, 23.028], [8.241, 9.223, 21.021], [3.041, 0.473, 22.976], [7.94, 2.346, 15.714], [5.52, 2.224, 21.217], [9.658, 0.47, 21.506], [5.848, 0.474, 23.028], [2.991, 9.224, 21.019], [7.79, 5.816, 15.461], [7.202, 8.873, 13.996], [6.704, 1.932, 17.344], [0.079, 0.772, 17.441], [7.876, 2.029, 19.029], [6.992, 9.223, 22.606], [9.534, 9.306, 17.385], [5.37, 0.44, 16.593], [4.407, 7.473, 21.502], [3.806, 9.377, 17.049], [2.848, 2.147, 18.878], [9.512, 9.679, 13.542], [1.493, 10.441, 16.171], [5.52, 5.723, 21.216], [2.991, 2.224, 21.019], [0.599, 0.47, 23.032], [2.991, 5.726, 21.019], [4.16, 3.934, 19.359], [8.289, 3.974, 22.98], [7.934, 5.882, 18.889], [1.744, 5.72, 22.606], [5.848, 3.974, 23.03], [0.269, 9.222, 21.218], [1.31, 5.749, 17.687], [6.994, 5.722, 22.607], [1.744, 2.221, 22.606], [9.395, 7.38, 19.222], [6.993, 2.222, 22.607], [0.599, 3.971, 23.034], [3.039, 3.973, 22.975], [8.874, 7.522, 15.791], [8.533, 4.075, 14.954], [8.24, 2.224, 21.022], [4.778, 6.852, 13.276], [9.442, 5.581, 17.3], [3.04, 7.474, 22.978], [9.656, 7.471, 21.507], [4.408, 3.974, 21.502], [1.656, 0.476, 18.761], [4.261, 2.3, 17.334], [1.615, 3.958, 19.336], [3.001, 5.628, 18.889], [0.268, 5.721, 21.22], [4.088, 0.518, 19.367], [1.22, 2.576, 17.345], [6.868, 7.511, 19.091], [0.268, 2.222, 21.222], [2.938, 9.284, 18.905], [9.416, 4.072, 19.429], [3.836, 7.415, 19.336], [0.6, 7.471, 23.031], [1.745, 9.22, 22.606], [9.656, 3.971, 21.507], [1.294, 8.244, 18.506], [8.29, 7.474, 22.981], [8.29, 0.472, 22.979], [6.934, 0.349, 19.354], [7.91, 9.167, 18.903], [4.408, 0.475, 21.504], [8.228, 9.556, 15.586], [5.519, 9.224, 21.216], [9.475, 0.67, 19.236], [8.24, 5.725, 21.022], [4.178, 5.152, 17.23], [4.012, 0.158, 14.991], [5.994, 3.617, 15.757], [0.211, 4.102, 18.023], [6.741, 3.915, 18.886], [0.084, 7.464, 17.264], [1.246, 7.921, 15.928], [2.743, 9.411, 15.312], [6.285, 6.156, 14.226], [3.612, 7.891, 14.545], [5.466, 3.895, 17.429], [4.257, 5.632, 11.739], [9.213, 2.634, 17.415], [6.742, 0.771, 15.136], [9.296, 0.802, 15.718], [6.788, 5.576, 17.145]]}, "run_times": ["melt and quench of 2 cells with the learned potential PET-MAD, 64 runs (159 atoms): 2,509 to 5,052 s each on 4 vCPUs (AMD EPYC, Intel Xeon).", "r²SCAN relaxation, 128 runs (159 atoms): 104 to 680 s each on 16 vCPUs (AMD EPYC, Intel Xeon).", "HSE06 single point, 4 runs (159 atoms): 399 to 726 s each on 16 vCPUs (AMD EPYC)."]}